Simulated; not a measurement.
{"material": "amorphous SiO₂/largely crystalline HfO₂ with an oxide layer of 50% La and 50% Sr", "family": "dipole layers between amorphous silica and largely crystalline hafnia", "design": {"dopant": "La", "codopant": "Sr", "share": 50}, "added_cations_1e14_per_cm2": {"La": 3.63, "Sr": 3.63}, "method": "Learned potentials made this structure. NEP89 quenched the two films, and PET-MAD relaxed them, and then, with every mass set to 25 u, melted the middle of the stack at 5000 K, held it at 3200 K for 4.5 ps, cooled it to 1400 K in 9 ps and then to 100 K, and relaxed it. r²SCAN at 500 eV (PAW, Γ point, dipole correction) then relaxed it for up to 12 steps, towards 0.12 eV/Å. Atoms tagged 0 stayed where the potentials put them, and those tagged 2 moved as one body. The undoped stacks' and crystalline oxides' values were calculated beforehand in the DFT code, with the same PAW files. A threshold shift is the vacuum step of a blank, which is the same stack with a layer of HfO₂, less this stack's.", "check_against_measurements": "This method missed its check: for six elements, differences between mean shifts were 0.32 V off, where 0.25 was allowed and predicting no change gives 0.44. That supports a large change's direction, and not its size. The other quantities are unchecked. Measured with Sr alone, in other stacks: the most negative of five caps of unknown dose (Kirsch et al., Applied Physics Letters, 2008), whose shifts were 0.25 to 0.6 V in size (Sivasubramani et al., VLSI Symposium 2007).", "limits": "There is no silicon channel, gate metal or fixed charge, and the layer was put at the interface by hand. The potentials have no explicit long-range electrostatics. PET-MAD's energies favour large dipoles more than r²SCAN's do, so it probably exaggerates differences between layers. The slab's free faces can set its gap. The melt's height is fixed by an assumed volume for each oxide, which the added thickness mostly repeats.", "note": "This is one small glass. Its step scatters from glass to glass by 0.6 to 1.2 V, depending on the layer, so only the mean of many is a prediction. A state's shares are as the DFT code divides it among the atoms, and another division would give other shares.", "zero_of_the_shifts": "The blank only adds HfO₂ to HfO₂, which should shift nothing, yet its vacuum step lies 0.26 ± 0.05 V from that of the stack with no layer, for an unknown cause. So the zero of these shifts is unsure by about that much, and those from the blank were mostly more negative than the measured ones.", "threshold_shift_of_all_cells_V": {"mean": -0.976, "standard_error": 0.083, "cells": 127, "mean_from_the_stack_with_no_layer": -0.716}, "r2SCAN": {"vacuum_step_hafnia_less_silica_eV": -1.336, "slab_gap_eV": 4.185, "highest_filled_state_shares": {"Si": 0.0, "O": 0.95, "Hf": 0.03, "La": 0.01, "Sr": 0.01}, "lowest_empty_state_shares": {"Si": 0.0, "O": 0.4, "Hf": 0.55, "La": 0.05, "Sr": 0.0}, "threshold_shift_V": -0.069, "largest_force_left_eV_per_angstrom": 0.331, "dopants": {"La": {"effective_coordination_number": 5.05, "oxygen_bond_angstrom": 2.413, "share_of_its_oxygens_on_Si": 0.37, "share_of_its_oxygens_on_Hf": 0.63}, "Sr": {"effective_coordination_number": 5.32, "oxygen_bond_angstrom": 2.518, "share_of_its_oxygens_on_Si": 0.44, "share_of_its_oxygens_on_Hf": 0.56}}, "Si_O_Si_bridges": 46, "oxygens_on_one_Si": 6, "O_O_bonds": 0}, "structure_from_the_learned_potentials": {"cell_angstrom": [10.5, 10.5, 29.0], "elements": "Si O Si O O Si Si O Si O O O O Si O Si O O O O Si O Si O O Si Si Si O O O O Si O O Si O O O Si O O O Si O Si O O O O O O O Si Si O O O O O O O Si Si Si O Si O O Si O O O Hf O O O Hf Hf O Hf O O O O O O O O O O Hf O O O Hf O O O Hf O O O O O Hf O O O Hf O Hf O Hf Hf O Hf O O O O O Hf Hf O Hf Hf O O O Hf O Hf Hf O O Hf O O O Hf O Hf Hf La Sr O O Sr O O La La Sr Sr O O O O O La O", "tags": "000011000110111111111010000111101010110101001101010011001110000000001100122111212212122122211111112122112221221221221211122211112212211221222111111111111111111111", "positions_angstrom": [[4.75, 7.036, 8.543], [2.42, 5.132, 5.798], [0.911, 1.338, 6.062], [9.968, 1.146, 5.293], [0.614, 4.228, 10.492], [7.666, 6.028, 9.058], [4.015, 5.354, 6.175], [6.361, 6.863, 8.753], [9.177, 10.267, 5.726], [0.122, 8.435, 9.995], [5.412, 0.628, 11.627], [8.077, 5.046, 7.896], [0.05, 2.425, 12.354], [4.106, 0.677, 10.699], [7.601, 5.317, 10.506], [9.098, 8.097, 10.382], [3.166, 4.494, 10.071], [7.016, 6.072, 13.019], [4.43, 0.717, 9.132], [2.347, 8.537, 9.147], [1.691, 4.678, 9.351], [4.184, 5.686, 7.784], [3.051, 8.357, 10.585], [8.884, 2.545, 8.008], [4.571, 6.675, 5.387], [6.017, 2.934, 6.15], [1.333, 4.062, 6.391], [6.533, 1.806, 11.295], [2.512, 7.584, 11.857], [6.377, 2.649, 12.857], [3.21, 9.913, 11.143], [9.097, 10.41, 7.366], [0.226, 3.999, 12.096], [2.568, 8.235, 5.406], [3.212, 2.034, 11.11], [8.727, 3.839, 7.035], [9.094, 7.113, 11.696], [6.958, 1.268, 9.711], [7.56, 3.459, 5.946], [8.156, 5.753, 11.981], [10.188, 4.301, 6.398], [8.059, 1.308, 11.888], [1.618, 2.688, 5.556], [0.97, 7.788, 8.759], [1.242, 6.195, 8.959], [9.191, 0.303, 11.22], [4.386, 8.223, 7.483], [8.336, 9.443, 10.765], [6.209, 0.022, 7.402], [9.825, 0.86, 9.825], [0.701, 8.116, 7.224], [10.209, 9.089, 5.206], [1.252, 4.555, 13.194], [4.043, 3.494, 10.98], [6.171, 10.5, 5.772], [0.667, 1.459, 7.662], [8.738, 7.235, 9.081], [4.238, 4.18, 12.455], [4.374, 7.484, 10.089], [5.818, 1.536, 5.311], [7.659, 10.104, 5.196], [1.819, 3.884, 7.912], [4.148, 8.184, 5.86], [5.887, 1.155, 8.512], [1.2, 8.951, 5.92], [4.926, 4.071, 5.758], [9.696, 1.158, 8.252], [5.078, 9.391, 5.271], [9.218, 4.619, 12.473], [5.02, 3.241, 13.624], [1.77, 10.483, 5.932], [5.759, 2.565, 7.721], [3.991, 8.866, 18.937], [4.365, 2.47, 23.379], [0.365, 9.474, 21.791], [6.907, 4.128, 20.12], [3.939, 2.128, 14.07], [5.697, 9.642, 19.682], [7.031, 7.72, 22.277], [0.447, 6.634, 14.913], [4.367, 5.968, 23.378], [3.222, 0.72, 23.801], [6.85, 2.428, 18.03], [5.664, 7.718, 23.749], [0.786, 5.993, 17.597], [0.367, 5.972, 21.791], [5.615, 9.472, 21.793], [9.821, 4.298, 19.43], [0.412, 4.22, 23.746], [8.141, 2.47, 21.988], [8.143, 5.97, 21.986], [7.956, 0.71, 17.599], [6.713, 7.887, 20.066], [8.919, 3.877, 16.232], [5.116, 7.874, 14.869], [7.914, 7.847, 18.211], [6.856, 0.761, 20.164], [9.375, 1.978, 18.61], [8.471, 4.22, 23.799], [0.57, 5.922, 19.574], [5.612, 2.471, 21.792], [3.223, 7.721, 23.8], [0.999, 9.507, 17.967], [1.511, 7.715, 20.152], [0.362, 2.469, 21.788], [9.616, 2.469, 23.376], [3.22, 4.221, 23.804], [6.941, 1.195, 15.798], [5.662, 4.219, 23.748], [9.619, 9.469, 23.379], [1.343, 0.584, 20.154], [9.616, 5.969, 23.376], [0.415, 0.721, 23.748], [8.303, 3.914, 18.217], [1.78, 4.22, 22.275], [2.893, 9.471, 21.989], [4.446, 8.502, 16.57], [5.615, 5.97, 21.791], [4.571, 3.798, 18.678], [9.539, 7.368, 19.498], [5.514, 4.122, 14.874], [8.473, 0.722, 23.803], [4.367, 9.47, 23.378], [7.03, 0.72, 22.278], [3.428, 10.488, 16.764], [0.017, 9.154, 19.745], [0.746, 7.779, 16.466], [4.371, 0.925, 19.463], [2.89, 2.471, 21.99], [2.894, 5.969, 21.989], [5.677, 2.533, 19.704], [5.663, 0.722, 23.75], [1.779, 0.719, 22.274], [2.81, 10.497, 18.664], [7.623, 5.761, 18.06], [8.142, 9.47, 21.995], [1.782, 7.72, 22.275], [1.696, 4.21, 20.121], [8.473, 7.717, 23.803], [0.414, 7.721, 23.747], [7.029, 4.22, 22.275], [9.115, 7.877, 16.668], [0.838, 0.579, 16.362], [0.571, 2.524, 19.555], [8.32, 2.077, 14.415], [0.515, 8.081, 13.055], [1.06, 9.505, 15.155], [5.788, 7.254, 17.458], [4.568, 6.634, 12.93], [1.016, 2.078, 15.088], [2.77, 7.564, 16.587], [0.657, 4.504, 15.534], [1.775, 1.239, 13.101], [4.727, 2.218, 16.452], [6.945, 6.121, 15.487], [1.661, 1.805, 17.938], [5.523, 3.037, 10.537], [8.856, 9.728, 18.825], [9.402, 0.642, 16.202], [10.283, 10.341, 12.318], [5.284, 5.893, 19.288], [6.548, 9.669, 17.818]]}, "structure_after_r2SCAN": {"cell_angstrom": [10.5, 10.5, 29.0], "elements": "Si O Si O O Si Si O Si O O O O Si O Si O O O O Si O Si O O Si Si Si O O O O Si O O Si O O O Si O O O Si O Si O O O O O O O Si Si O O O O O O O Si Si Si O Si O O Si O O O Hf O O O Hf Hf O Hf O O O O O O O O O O Hf O O O Hf O O O Hf O O O O O Hf O O O Hf O Hf O Hf Hf O Hf O O O O O Hf Hf O Hf Hf O O O Hf O Hf Hf O O Hf O O O Hf O Hf Hf La Sr O O Sr O O La La Sr Sr O O O O O La O", "tags": "000011000110111111111010000111101010110101001101010011001110000000001100122111212212122122211111112122112221221221221211122211112212211221222111111111111111111111", "positions_angstrom": [[4.75, 7.036, 8.543], [2.42, 5.132, 5.798], [0.911, 1.338, 6.062], [9.968, 1.146, 5.293], [0.561, 4.147, 10.379], [7.686, 6.057, 9.038], [4.015, 5.354, 6.175], [6.361, 6.863, 8.753], [9.177, 10.267, 5.726], [0.15, 8.382, 10.035], [5.302, 0.543, 11.578], [8.077, 5.046, 7.896], [-0.356, 2.087, 11.785], [4.016, 0.655, 10.632], [7.612, 5.293, 10.456], [9.088, 8.167, 10.405], [3.138, 4.52, 10.112], [7.026, 5.886, 12.99], [4.404, 0.714, 9.083], [2.353, 8.534, 9.102], [1.688, 4.675, 9.332], [4.184, 5.686, 7.784], [3.011, 8.351, 10.558], [8.884, 2.545, 8.008], [4.571, 6.675, 5.387], [6.017, 2.934, 6.15], [1.333, 4.062, 6.391], [6.436, 1.727, 11.328], [2.494, 7.531, 11.809], [6.207, 2.484, 12.926], [3.092, 9.914, 11.087], [9.097, 10.41, 7.366], [0.032, 3.647, 11.842], [2.568, 8.235, 5.406], [3.139, 2.022, 11.031], [8.727, 3.839, 7.035], [9.016, 7.108, 11.684], [6.914, 1.271, 9.737], [7.56, 3.459, 5.946], [8.175, 5.69, 11.93], [10.188, 4.301, 6.398], [7.914, 1.21, 11.95], [1.618, 2.688, 5.556], [0.97, 7.788, 8.759], [1.246, 6.193, 8.962], [9.293, 0.486, 11.303], [4.386, 8.223, 7.483], [8.428, 9.535, 10.836], [6.209, 0.022, 7.402], [9.843, 0.777, 9.774], [0.701, 8.116, 7.224], [10.209, 9.089, 5.206], [1.138, 3.634, 13.029], [3.983, 3.467, 11.003], [6.171, 10.5, 5.772], [0.667, 1.459, 7.662], [8.716, 7.297, 9.096], [4.135, 4.099, 12.515], [4.362, 7.495, 10.079], [5.818, 1.536, 5.311], [7.659, 10.104, 5.196], [1.819, 3.884, 7.912], [4.148, 8.184, 5.86], [5.887, 1.155, 8.512], [1.2, 8.951, 5.92], [4.926, 4.071, 5.758], [9.696, 1.158, 8.252], [5.078, 9.391, 5.271], [9.272, 4.558, 12.366], [4.847, 3.077, 13.662], [1.77, 10.483, 5.932], [5.759, 2.565, 7.721], [3.702, 8.368, 18.804], [4.084, 1.951, 23.257], [0.084, 8.954, 21.669], [6.62, 3.608, 20.005], [3.732, 1.957, 14.013], [5.393, 9.127, 19.581], [6.75, 7.2, 22.154], [0.285, 6.176, 14.732], [4.086, 5.449, 23.256], [2.941, 0.201, 23.679], [6.546, 1.945, 17.936], [5.383, 7.199, 23.626], [0.578, 5.481, 17.462], [0.086, 5.453, 21.668], [5.334, 8.953, 21.67], [9.556, 3.807, 19.307], [0.131, 3.7, 23.623], [7.86, 1.95, 21.865], [7.862, 5.451, 21.863], [7.649, 0.197, 17.606], [6.436, 7.378, 19.958], [8.667, 3.399, 16.167], [4.98, 7.588, 14.758], [7.656, 7.34, 18.118], [6.583, 0.248, 20.015], [9.057, 1.482, 18.586], [8.19, 3.701, 23.676], [0.313, 5.411, 19.446], [5.331, 1.952, 21.67], [2.942, 7.202, 23.678], [0.734, 8.988, 17.862], [1.25, 7.193, 20.03], [0.081, 1.95, 21.666], [9.336, 1.95, 23.253], [2.94, 3.701, 23.681], [6.642, 0.673, 15.78], [5.382, 3.7, 23.626], [9.338, 8.95, 23.257], [1.068, 0.069, 20.032], [9.335, 5.45, 23.254], [0.134, 0.202, 23.626], [8.003, 3.416, 18.147], [1.499, 3.701, 22.153], [2.612, 8.952, 21.866], [4.224, 8.066, 16.46], [5.334, 5.45, 21.669], [4.264, 3.283, 18.576], [9.291, 6.841, 19.372], [5.318, 3.821, 14.995], [8.192, 0.203, 23.681], [4.086, 8.951, 23.255], [6.749, 0.201, 22.155], [3.181, 10.043, 16.655], [-0.235, 8.634, 19.632], [0.52, 7.293, 16.342], [4.075, 0.409, 19.39], [2.609, 1.952, 21.868], [2.613, 5.45, 21.866], [5.365, 2.022, 19.596], [5.382, 0.202, 23.628], [1.498, 0.2, 22.151], [2.531, 9.996, 18.536], [7.338, 5.259, 17.992], [7.861, 8.951, 21.872], [1.501, 7.201, 22.152], [1.422, 3.694, 20.003], [8.192, 7.198, 23.68], [0.133, 7.202, 23.624], [6.748, 3.701, 22.152], [8.858, 7.315, 16.568], [0.532, 0.117, 16.258], [0.283, 2.02, 19.458], [8.063, 1.565, 14.482], [0.473, 7.924, 13.012], [0.77, 9.01, 15.146], [5.537, 6.766, 17.335], [4.67, 6.606, 12.677], [0.576, 1.629, 14.985], [2.551, 7.115, 16.416], [0.371, 4.066, 15.445], [1.616, 1.265, 12.958], [4.48, 1.761, 16.371], [6.802, 5.739, 15.408], [1.344, 1.313, 17.818], [5.474, 3.021, 10.599], [8.578, 9.193, 18.755], [9.102, 0.109, 16.219], [10.284, 10.271, 12.409], [5.028, 5.383, 19.144], [6.252, 9.149, 17.732]]}, "run_times": ["melt and quench of 2 cells with the learned potential PET-MAD, 64 runs (162 atoms): 2,197 to 5,242 s each on 4 vCPUs (AMD EPYC, Intel Xeon).", "r²SCAN relaxation, 128 runs (162 atoms): 117 to 1,333 s each on 16 vCPUs (AMD EPYC, Intel Xeon).", "HSE06 single point, 4 runs (162 atoms): 443 to 691 s each on 16 vCPUs (AMD EPYC)."]}